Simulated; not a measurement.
{"formula": "Hf4CoPt", "space_group": "I422", "property": "Bader charges", "method": {"name": "r²SCAN, with Bader's analysis of the density", "program": "our DFT code", "known_error": "In our tests on over 100 crystals, our DFT code's and VASP's mean charges of an element differed by 0.01 e in the median, and by about 0.3 e at most, in perchlorates, where our DFT code's match a calculation with all the electrons."}, "notes": ["A Bader charge is not an oxidation state: in a salt it's usually smaller, and in an alloy it also counts how the atoms share the space.", "Our own script averages the atoms' charges, and gives any maximum of the density on a bond between two like atoms of a non-metal or metalloid to those atoms.", "Electrons between the atoms, as in an electride, count as an atom's unless the density has a maximum there.", "The values leave out spin–orbit coupling.", "The remaining notes are on the crystal's structure and ground state.", "r²SCAN puts the magnetic metals Cr, Fe and Co too low in energy beside many of their compounds, so one that has been made can seem unstable, most of all where that element is among its competing phases.", "r²SCAN can give a metal moments that are too large, or that the real one lacks, and can choose the wrong order."], "structure": {"cell": {"a": 6.442, "c": 5.484}, "sites": [["Hf", "8j", 0.168, 0.668, 0.25], ["Co", "2a", 0, 0, 0], ["Pt", "2b", 0, 0, 0.5]], "relaxed_in": "r²SCAN", "starting_structure": "a calculated one, made by putting other elements into a structure from the Materials Project or the Crystallography Open Database and relaxing it with the learned potential PET-OMat"}, "values": {"mean_charges_e": {"Hf": 0.99, "Co": -1.49, "Pt": -2.47}, "mean_basin_volumes_Å3": {"Hf": 17.6, "Co": 18.6, "Pt": 24.9}}, "ground_state": {"method": "r²SCAN", "program": "our DFT code", "energy_above_hull_meV_per_atom": 70, "magnetic_order": "antiferromagnetic"}, "run_times": {"this_property": ["Our DFT code, r²SCAN single point with Bader charges (24 atoms, 192 k-points, spin-polarised): 3.3 min on 16 vCPUs (AMD EPYC)."]}}